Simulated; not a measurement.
{"formula": "Sr2AgAuO4", "space_group": "C2/m", "property": "relaxed structure and formation energy", "method": {"name": "r²SCAN", "program": "our DFT code", "known_error": "On oxides and halides in our tests, it missed measured formation enthalpies by 0.07 eV per atom and volumes by 1% on average. Its competing phases and elements may have used one too. Put on one zero, their energies agreed within 0.13 meV per atom in nine of ten, but about one magnetic run in fifty ended in another state."}, "notes": ["A learned potential took the relaxation's first steps, and DFT finished it. No distortion of lower symmetry was looked for, except any that an order of spins or orbitals brings, so the crystal may be unstable against one.", "The values with spin–orbit coupling rest on a further run, with no atom moved. All the others leave it out. In our tests on six compounds, our DFT code and VASP differed by 0.01 eV per atom on average in the coupling's effect on the formation energy.", "The hull is built from a list of measured and predicted phases of these elements, in the same method. Most of those were relaxed by a learned potential and then loosely by DFT, which in a few left the potential's cell as it was.", "In our tests the cohesive energies of 22 transition metals missed by 0.4 eV per atom on average, and a compound carries its elements' errors in proportion.", "A label such as O1 counts that element's sites, in the structure's order.", "The formation energy is relative to fcc Ag, fcc Sr (ferromagnetic in r²SCAN, unlike the real metal; the moments lower that metal by about 8 meV per Sr atom), fcc Au and O₂ molecules.", "Our list of phases has no other structure of this formula, so none was compared.", "r²SCAN puts Cu's and Ag's filled d levels too high, so such a compound's gap is typically 0.8 to 1.5 eV too narrow, and can close."], "structure": {"cell": {"a": 7.261, "b": 9.529, "c": 3.612, "beta": 91.42}, "sites": [["Ag", "2a", 0, 0, 0], ["Sr", "4f", 0.25, 0.25, 0.5], ["Au", "2b", 0, 0.5, 0], ["O", "4g", 0, 0.2855, 0], ["O", "4i", 0.2509, 0, 0.73]], "relaxed_in": "r²SCAN", "before_relaxation": {"source": "a calculated one, made by putting other elements into a structure from the Materials Project or the Crystallography Open Database and relaxing it with the learned potential PET-OMat", "space_group": "C2/m", "cell": {"a": 7.327, "b": 9.642, "c": 3.651, "beta": 90.89}, "sites": [["Ag", "2a", 0, 0, 0], ["Sr", "4f", 0.25, 0.25, 0.5], ["Au", "2b", 0, 0.5, 0], ["O", "4g", 0, 0.286, 0], ["O", "4i", 0.2506, 0, 0.7355]]}}, "values": {"formation_energy_eV_per_atom": -1.697, "energy_above_hull_meV_per_atom": 22, "cohesive_energy_eV_per_atom": 4.35, "band_gap_eV": 1.71, "gap_is_direct": false, "least_direct_gap_eV": 1.86, "density_g_per_cm3": 7.23, "volume_Å3_per_atom": 15.62, "magnetic_order": "none", "formation_energy_with_spin_orbit_eV_per_atom": -1.708, "band_gap_with_spin_orbit_eV": 1.73, "least_direct_gap_with_spin_orbit_eV": 1.86, "dimensions_of_bonding": 3, "is_polar": false, "nearest_neighbours_Å": {"Au–O": 2.03, "Ag–O": 2.09, "Sr–O": 2.52}, "neighbours": {"Ag": "4 O (2 at 2.09 and 2 at 2.72 Å, the nearest two 180° apart) [AgO₄, flat, with angles of 90 and 180°; 2 more O at 3.17 Å]", "Sr": "6 O (2 at 2.52, 2 at 2.55 and 2 at 2.61 Å) [SrO₆ octahedron, angles 69 to 111°]", "Au": "4 O (2 at 2.03 and 2 at 2.04 Å) [AuO₄ square]", "O1": "1 Au at 2.04 Å, 4 Sr (2 at 2.55 and 2 at 2.61 Å) and 1 Ag at 2.72 Å", "O2": "1 Au at 2.03 Å, 1 Ag at 2.09 Å (Au–O–Ag 124°) and 2 Sr at 2.52 Å"}, "shortest_distances_of_other_pairs_Å": {"Ag–Sr": 3.47, "Sr–Au": 3.47, "Ag–Ag": 3.61, "Sr–Sr": 3.61, "Au–Au": 3.61, "Ag–Au": 3.63}, "lowest_mixture_of_other_formulas": [{"formula": "Sr5Au2O8", "space_group": "I4/mmm", "share_of_atoms": 0.469, "formation_energy_eV_per_atom": -2.2, "structure_is_from": "the Materials Project"}, {"formula": "SrAgO2", "space_group": "P4/mmm", "share_of_atoms": 0.25, "formation_energy_eV_per_atom": -1.663, "structure_is_from": "the Materials Project"}, {"formula": "SrAu2O4", "space_group": "I4_1/a", "share_of_atoms": 0.219, "formation_energy_eV_per_atom": -1.245, "structure_is_from": "the Materials Project"}, {"formula": "Ag", "share_of_atoms": 0.062}], "energy_above_that_mixture_meV_per_atom": 22}, "notes_on_the_results": {"notes": ["Through its 4 O, Ag shares edges with 4 Sr, and corners with 4 Sr and 4 Au. Through its 6 O, Sr shares edges with 2 Ag, 4 Sr and 2 Au, and corners with 2 Ag, 6 Sr (Sr–O–Sr 142 to 165°) and 2 Au. Through its 4 O, Au shares edges with 4 Sr, and corners with 4 Ag and 4 Sr.", "No moments survive from a start with parallel spins.", "The band gap is indirect, from a point near k = (0.08, 0.56, −0.45) to a point near k = (0.09, 0.99, −0.15). The least direct gap lies at the zone-boundary point k = (0, 1, 0). Here k is in the reciprocal axes of the conventional cell."]}, "run_times": {"relaxation_and_ground_state": ["Our DFT code, r²SCAN single point, 3 runs (8 atoms): from 7 s (54 k-points) to 18 s (300 k-points) on 4 vCPUs (AMD EPYC), summing to 38 s.", "Our DFT code, r²SCAN relaxation (8 atoms, 80 k-points, 6 steps): 12 s on 4 vCPUs (AMD EPYC).", "Our DFT code, r²SCAN single point with band energies, 3 runs (8 atoms, 80 k-points): from 10 s (bands at 15 k-points) to 18 s (bands at 65 k-points) on 4 vCPUs (AMD EPYC), summing to 46 s.", "Our DFT code, r²SCAN+SOC single point with band energies (8 atoms, 54 k-points, bands at 14 k-points): 27 s on 4 vCPUs (AMD EPYC).", "Together these used 8.2 vCPU-minutes."]}}